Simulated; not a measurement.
{"formula": "C25H34O3", "space_group": "P1", "property": "Bader charges", "method": {"name": "r²SCAN+rVV10, with Bader's analysis of the density", "program": "our DFT code", "known_error": "In our tests on over 100 crystals, our DFT code's and VASP's mean charges of an element differed by 0.01 e in the median, and by about 0.3 e at most, in perchlorates, where our DFT code's match a calculation with all the electrons."}, "notes": ["Sites are numbered by element in the order of the structure's list, and are given only where an element's atoms differ by 0.05 e or more.", "A Bader charge is not an oxidation state: in a salt it's usually smaller, and in an alloy it also counts how the atoms share the space.", "Our own script averages the atoms' charges, and gives any maximum of the density on a bond between two like atoms of a non-metal or metalloid to those atoms.", "The remaining notes are on the crystal's structure and ground state.", "In a crystal of molecules, the gap in r²SCAN+rVV10 was typically 35 to 45% narrower than by G₀W₀ in our tests."], "values": {"mean_charges_e": {"C": 0.12, "H": 0.02, "O": -1.17}, "charges_of_unlike_sites_e": {"C1": 0.02, "C2": 0.01, "C3": 0.01, "C4": 1.57, "C5": 0.02, "C6": -0.02, "C7": 0.48, "C8": 0.0, "C9": -0.01, "C10": 0.02, "C11": 0.43, "C12": -0.03, "C13": 0.41, "C14": -0.07, "C15": 0.06, "C16": 0.07, "C17": 0.03, "C18": -0.03, "C19": -0.07, "C20": -0.03, "C21": -0.06, "C22": 0.01, "C23": 0.03, "C24": -0.02, "C25": 0.09, "H1": 0.0, "H2": -0.01, "H3": -0.01, "H4": 0.01, "H5": 0.0, "H6": -0.01, "H7": 0.0, "H8": 0.0, "H9": -0.02, "H10": 0.05, "H11": 0.0, "H12": 0.12, "H13": 0.0, "H14": 0.0, "H15": 0.0, "H16": 0.1, "H17": -0.03, "H18": 0.02, "H19": 0.01, "H20": 0.03, "H21": 0.11, "H22": 0.0, "H23": 0.09, "H24": 0.0, "H25": 0.02, "H26": 0.0, "H27": -0.01, "H28": 0.01, "H29": 0.0, "H30": 0.0, "H31": -0.01, "H32": 0.04, "H33": 0.0, "H34": 0.09, "O1": -1.22, "O2": -1.14, "O3": -1.15}, "mean_basin_volumes_Å3": {"C": 8.7, "H": 6.7, "O": 16.1}}, "structure": {"cell": {"a": 6.083, "b": 6.738, "c": 13.559, "alpha": 81.52, "beta": 77.27, "gamma": 70.8}, "sites": [["C", "1a", 0, 0, 0], ["C", "1a", -0.0179, 0.4858, 0.523], ["C", "1a", 0.0412, 0.2242, 0.8381], ["C", "1a", 0.1046, 0.8569, 0.4379], ["C", "1a", 0.1652, 0.0302, 0.9008], ["C", "1a", 0.1744, 0.4733, 0.9144], ["C", "1a", 0.2365, 0.4876, 0.4948], ["C", "1a", 0.387, 0.3556, 0.5675], ["C", "1a", 0.4628, 0.1303, 0.581], ["C", "1a", 0.4543, 0.5218, 0.1346], ["C", "1a", 0.4737, 0.4224, 0.6363], ["C", "1a", 0.5535, 0.0644, 0.144], ["C", "1a", 0.5917, 0.078, 0.6561], ["C", "1a", 0.5966, 0.5355, 0.0302], ["C", "1a", 0.6038, 0.3723, 0.2082], ["C", "1a", 0.7374, 0.1587, 0.1626], ["C", "1a", 0.7564, 0.9869, 0.3461], ["C", "1a", 0.7659, 0.4765, 0.2375], ["C", "1a", 0.8029, 0.3926, 0.997], ["C", "1a", 0.8313, 0.6093, 0.8269], ["C", "1a", 0.8367, 0.6493, 0.4572], ["C", "1a", 0.8872, 0.004, 0.2364], ["C", "1a", 0.9065, 0.1943, 0.0621], ["C", "1a", 0.9002, 0.8182, 0.4118], ["C", "1a", 0.958, 0.4251, 0.895], ["H", "1a", 0.0435, 0.0501, 0.2366], ["H", "1a", 0.0619, 0.213, 0.0841], ["H", "1a", 0.0881, 0.8626, 0.0467], ["H", "1a", 0.1174, 0.6151, 0.9548], ["H", "1a", 0.1568, 0.2485, 0.7663], ["H", "1a", 0.2182, 0.891, 0.8582], ["H", "1a", 0.2823, 0.3466, 0.9593], ["H", "1a", 0.2888, 0.4982, 0.8424], ["H", "1a", 0.329, 0.0449, 0.9157], ["H", "1a", 0.3093, 0.434, 0.4183], ["H", "1a", 0.2995, 0.4733, 0.1331], ["H", "1a", 0.4237, 0.0248, 0.5395], ["H", "1a", 0.381, 0.6794, 0.1626], ["H", "1a", 0.4133, 0.0724, 0.2109], ["H", "1a", 0.4709, 0.1495, 0.0799], ["H", "1a", 0.4635, 0.5762, 0.6539], ["H", "1a", 0.4819, 0.3409, 0.2768], ["H", "1a", 0.5272, 0.6741, 0.981], ["H", "1a", 0.6334, 0.8995, 0.1276], ["H", "1a", 0.5895, 0.9558, 0.3492], ["H", "1a", 0.6844, 0.9307, 0.6927], ["H", "1a", 0.6722, 0.5868, 0.8115], ["H", "1a", 0.6706, 0.6335, 0.4483], ["H", "1a", 0.66, 0.6204, 0.2743], ["H", "1a", 0.7123, 0.1369, 0.3792], ["H", "1a", 0.78, 0.7597, 0.8604], ["H", "1a", 0.8496, 0.9669, 0.9816], ["H", "1a", 0.8776, 0.3743, 0.2896], ["H", "1a", 0.8862, 0.2002, 0.8189], ["H", "1a", 0.8817, 0.5222, 0.1704], ["H", "1a", 0.9522, 0.6199, 0.7548], ["H", "1a", 0.9134, 0.5126, 0.6034], ["H", "1a", 0.9522, 0.8471, 0.2083], ["H", "1a", 0.9769, 0.329, 0.5137], ["O", "1a", 0.1446, 1.0252, 0.4199], ["O", "1a", 0.2486, 0.7006, 0.4909], ["O", "1a", 0.6002, 0.2545, 0.6908]], "relaxed_in": "r²SCAN+rVV10", "starting_structure": "a measured one from the Crystallography Open Database"}, "ground_state": {"method": "r²SCAN+rVV10", "program": "our DFT code", "energy_above_hull_meV_per_atom": 138, "magnetic_order": "none"}, "notes_on_the_results": {"notes": ["The basins leave out 4% of the cell, where the density is under 0.001 electrons per bohr³.", "The remaining notes are on the crystal's structure and ground state.", "Its volume ends 6% smaller than in the measured structure from which it began. The calculation leaves out thermal and zero-point expansion."]}, "run_times": {"this_property": ["Our DFT code, r²SCAN+rVV10 single point with Bader charges (62 atoms, 90 k-points): 61 s on 16 vCPUs (AMD EPYC)."]}}